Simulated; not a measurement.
{"material": "amorphous Ge₂₈Si₁₀Se₆₂", "family": "selector and phase-change alloys", "design": {"base": "Se", "second": "Ge", "second_percent": 28, "third": "Si", "third_percent": 10, "fourth": null, "fourth_percent": 0}, "nominal_atomic_percent": {"Ge": 28.0, "Se": 62.0, "Si": 10.0}, "method": "One cell of this glass, which learned potentials quenched from the melt and DFT then relaxed. One cell's values scatter about the glass's. The melts were cooled under a load, which was chosen to bring six trial glasses near their measured densities. So fast a quench leaves more disorder than a real glass has, and the composition may really crystallise or unmix. VASP then calculated the cells in r²SCAN+rVV10 at one k-point, without spin. A cell counts as relaxed if no force is over 0.15 eV/Å. A learned potential proposes how the ions follow a strain or a field, and directions in which it slides are pinned. That can leave one cell's modulus a fifth too high. The moduli are Voigt's averages, an upper bound. Neighbours are counted within 0.4 Å of the sum of their covalent radii but not across four-membered rings, and their means are over the atoms. The mean bond length averages each kind of bond's median. The formation energy is from the elements' crystals and molecules, whose runs had their own cutoff and k-meshes, with no correction. The electrons' responses are plain r²SCAN's. The spectrum is of independent electrons on a finer mesh, with the empty bands raised by HSE06's shift. Tauc's line is fitted where α is 100,000 to 400,000 per cm. The index is at 1550 nm, from that spectrum alone. The index leaves out the defects' absorption, below the Tauc gap or under 0.25 eV in r²SCAN. A nearly gapless cell's index can be a fifth from the others'.", "check_against_measurements": {"summary": "Against measurements on chalcogenide films and glasses, this method's mean error, and its root-mean-square error in a change, were: density 3% low and 4% (32 cases, and 1 with no value); Young's modulus 14% low and 20% (32 cases); index 7% high and 11% (18 cases); dielectric constant κ 4% high and 24% (8 cases, and 2 with no value); Tauc gap 22% low and 29% (27 cases). Over amorphous materials of all sorts, they were 1% high and 2% for 50 bond lengths, and 1% high and 13% for 53 coordination numbers. Between like materials the Tauc gap did no better than predicting no change. There were too few cases to judge dielectric constant κ. No formation energy or thermal conductivity was compared.", "properties": {"density": {"bar": "met", "least_change_taken_as_resolved": "10%"}, "Young's modulus": {"bar": "missed, with an error in a change of 20%, against a bar of 13% and 44% for predicting no change", "least_change_taken_as_resolved": "22%"}, "refractive index": {"bar": "missed, with an error in a change of 11%, against a bar of 3.5% and 22% for predicting no change", "least_change_taken_as_resolved": "13%"}, "mean bond length": {"bar": "missed, with an error in a change of 2.7% among films, against a bar of 2% and 22% for predicting no change", "least_change_taken_as_resolved": "4%"}, "mean coordination number": {"bar": "missed, with an error in a change of 13% (15% among films), against a bar of 10% and 69% for predicting no change", "least_change_taken_as_resolved": "17%"}}, "failed": {"Tauc gap, between like materials": "an error in a change of 29%, against a bar of 9% and 24% for predicting no change"}}, "atoms_in_the_cell": {"Ge": 28, "Se": 62, "Si": 10}, "density_g_per_cm3": 4.18, "youngs_modulus_gpa": 18.581, "mean_coordination": 2.7, "mean_bond_length_angstrom": 2.376, "formation_energy_ev_per_atom": -0.247, "static_dielectric_constant": 10.845, "refractive_index": 2.63, "tauc_gap_ev": 1.407, "bulk_modulus_gpa": 15.66, "shear_modulus_gpa": 7.134, "electronic_dielectric_constant": 6.773, "hse06_gap_between_levels_at_gamma_ev": 1.335, "failures": [], "structure_from_the_learned_potential": {"cubic_cell_side_angstrom": 14.069, "positions_angstrom": {"Ge": [[10.575, 5.622, 9.284], [3.884, 6.165, 9.381], [0.569, 3.01, 7.893], [11.42, 9.091, 3.955], [5.919, 2.399, 8.34], [10.345, 8.244, 11.67], [5.979, 3.405, 11.465], [13.216, 13.793, 0.379], [9.855, 6.243, 5.61], [1.208, 9.283, 4.006], [8.499, 2.393, 5.62], [13.256, 5.028, 10.768], [10.187, 1.391, 0.188], [10.096, 11.823, 12.865], [13.452, 4.246, 0.356], [2.147, 1.334, 5.048], [7.231, 9.7, 13.001], [13.161, 13.964, 6.689], [6.365, 13.98, 12.653], [0.92, 2.257, 13.503], [13.452, 9.761, 6.971], [2.353, 8.802, 7.253], [7.544, 13.595, 7.161], [5.784, 9.097, 8.486], [3.611, 11.948, 0.058], [6.909, 2.646, 0.768], [14.026, 3.977, 4.339], [4.558, 10.017, 3.64]], "Se": [[9.374, 5.2, 3.526], [10.998, 4.248, 0.54], [1.778, 7.715, 9.712], [5.837, 4.415, 1.907], [10.99, 13.203, 6.115], [5.393, 11.872, 12.332], [6.613, 4.527, 9.511], [2.515, 1.696, 7.381], [2.427, 5.427, 1.386], [12.687, 6.728, 9.21], [5.402, 1.181, 10.793], [8.93, 7.097, 9.975], [13.54, 11.406, 0.047], [4.446, 7.37, 7.188], [5.213, 7.942, 10.803], [7.879, 3.498, 12.837], [8.384, 1.535, 8.085], [1.201, 7.382, 5.306], [1.465, 8.985, 1.655], [4.779, 7.562, 0.088], [8.656, 10.945, 0.75], [12.172, 2.559, 3.848], [7.705, 13.956, 4.751], [3.866, 10.751, 9.045], [1.106, 13.065, 11.064], [0.337, 12.146, 7.717], [12.743, 1.645, 8.191], [2.483, 9.819, 12.667], [11.266, 13.711, 1.661], [2.684, 11.004, 4.729], [4.342, 7.648, 3.732], [2.131, 3.301, 3.758], [13.375, 10.058, 10.687], [13.229, 10.623, 4.38], [5.246, 10.859, 1.549], [8.909, 10.294, 11.21], [11.396, 13.109, 9.879], [12.843, 1.247, 12.67], [14.062, 4.874, 6.549], [7.532, 8.023, 2.58], [11.205, 3.81, 10.731], [9.628, 10.543, 4.438], [13.807, 6.062, 12.814], [3.954, 4.24, 12.446], [1.148, 3.823, 10.048], [13.348, 5.661, 2.711], [0.203, 0.02, 4.604], [10.093, 4.51, 7.187], [8.729, 7.393, 13.541], [1.113, 0.611, 1.275], [5.317, 0.891, 0.462], [11.956, 7.34, 5.481], [11.18, 9.829, 7.923], [11.414, 8.389, 1.696], [7.986, 7.536, 6.245], [8.569, 1.781, 2.124], [8.311, 11.699, 8.251], [6.007, 2.985, 5.536], [5.174, 13.638, 7.205], [8.735, 13.906, 12.436], [3.942, 0.267, 3.837], [6.24, 10.466, 5.275]], "Si": [[5.602, 0.75, 5.274], [7.904, 9.069, 4.555], [9.209, 8.753, 1.204], [0.629, 11.149, 12.2], [4.456, 5.299, 0.317], [13.477, 12.15, 9.837], [3.307, 9.181, 10.532], [10.583, 11.978, 8.026], [11.355, 4.399, 2.765], [3.224, 7.521, 1.764]]}}, "structure_relaxed_by_dft": {"cubic_cell_side_angstrom": 14.202, "positions_angstrom": {"Ge": [[10.604, 5.805, 9.325], [4.191, 5.92, 9.582], [0.404, 3.166, 7.91], [11.573, 9.201, 3.975], [5.854, 2.163, 8.414], [10.248, 8.649, 11.593], [5.986, 3.391, 11.657], [13.407, 13.934, 0.321], [9.931, 6.281, 5.576], [1.284, 9.431, 3.979], [8.519, 1.926, 5.972], [13.231, 5.072, 10.907], [10.327, 1.36, 0.277], [9.985, 11.931, 12.758], [13.655, 4.278, 0.451], [2.103, 1.429, 5.134], [7.125, 9.844, 13.297], [13.284, 0.022, 6.685], [6.357, 14.109, 12.805], [0.951, 2.283, 13.601], [14.153, 10.094, 6.938], [2.924, 8.746, 7.205], [7.201, 13.211, 7.672], [6.098, 8.904, 8.758], [3.596, 11.923, 0.148], [7.027, 2.606, 0.832], [14.063, 4.146, 4.488], [4.623, 10.149, 3.661]], "Se": [[9.412, 5.247, 3.497], [11.174, 4.103, 0.579], [1.845, 7.953, 9.4], [5.902, 4.363, 1.976], [11.217, 13.278, 6.087], [5.379, 11.982, 12.533], [6.532, 4.616, 9.725], [2.404, 1.827, 7.468], [2.455, 5.449, 1.457], [12.734, 6.866, 9.424], [5.31, 1.157, 10.997], [8.948, 7.327, 9.935], [13.72, 11.549, 14.148], [4.867, 7.054, 7.425], [5.214, 7.904, 11.0], [7.911, 3.507, 13.004], [8.246, 1.225, 8.433], [1.187, 7.592, 5.417], [1.492, 9.004, 1.623], [4.844, 7.539, 0.165], [8.772, 11.142, 0.725], [12.203, 2.707, 4.071], [7.456, 13.897, 5.109], [4.264, 10.737, 9.094], [1.202, 13.241, 11.177], [0.521, 12.571, 7.764], [12.625, 1.856, 7.988], [2.541, 9.883, 12.633], [11.517, 13.88, 1.712], [2.702, 11.303, 4.462], [4.331, 7.781, 3.795], [2.014, 3.42, 3.882], [13.641, 10.246, 10.66], [13.438, 10.737, 4.343], [5.345, 10.953, 1.565], [8.495, 10.508, 11.288], [11.61, 13.208, 9.841], [13.044, 1.279, 12.739], [14.039, 5.132, 6.659], [7.647, 8.204, 2.507], [11.12, 3.95, 10.778], [9.772, 10.666, 4.421], [13.871, 6.065, 12.958], [3.981, 4.21, 12.688], [0.932, 3.837, 10.149], [13.367, 5.752, 2.771], [0.197, 0.111, 4.604], [10.061, 4.638, 7.283], [8.93, 7.584, 13.595], [1.23, 0.592, 1.162], [5.401, 0.886, 0.535], [12.02, 7.391, 5.462], [11.871, 9.92, 7.818], [11.53, 8.536, 1.696], [8.09, 7.626, 6.149], [8.715, 1.74, 2.187], [8.843, 11.343, 8.032], [6.126, 2.944, 5.807], [4.567, 14.09, 7.41], [8.704, 14.088, 12.54], [3.928, 0.492, 3.887], [6.294, 10.469, 5.351]], "Si": [[5.463, 0.756, 5.538], [8.03, 9.199, 4.512], [9.345, 8.951, 1.143], [0.72, 11.281, 12.234], [4.498, 5.275, 0.419], [13.736, 12.366, 9.857], [3.381, 9.216, 10.483], [10.95, 11.982, 7.968], [11.41, 4.428, 2.806], [3.247, 7.554, 1.802]]}}, "run_times": ["melt and quench on a learned NEP in LAMMPS, and an anneal on PET-MAD-S 1.6, 6 runs (100 atoms): 1,130 to 1,164 s each on 4 vCPUs (AMD EPYC).", "r²SCAN+rVV10 relaxation in VASP, 6 runs (100 atoms): 545 to 2,045 s each on 16 vCPUs (AMD EPYC, Intel Xeon).", "r²SCAN response to a field in VASP, 4 runs (100 atoms): 1,710 to 2,395 s each on 16 vCPUs (AMD EPYC).", "r²SCAN+rVV10 force constants in VASP, 4 runs (100 atoms): 532 to 574 s each on 16 vCPUs (AMD EPYC, Intel Xeon).", "r²SCAN+rVV10 elastic constants in VASP, 6 runs (100 atoms): 756 to 1,268 s each on 16 vCPUs (AMD EPYC, Intel Xeon).", "HSE06 levels in VASP, 4 runs (100 atoms): 161 to 268 s each on 16 vCPUs (AMD EPYC, Intel Xeon).", "r²SCAN optical spectrum in VASP, 4 runs (100 atoms): 432 to 585 s each on 16 vCPUs (AMD EPYC, Intel Xeon)."]}